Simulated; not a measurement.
{"formula": "La4CoBiSb", "space_group": "Cmcm", "property": "Bader charges", "method": {"name": "r²SCAN+rVV10, with Bader's analysis of the density", "program": "our DFT code", "known_error": "In our tests on over 100 crystals, our DFT code's and VASP's mean charges of an element differed by 0.01 e in the median, and by about 0.3 e at most, in perchlorates, where our DFT code's match a calculation with all the electrons."}, "notes": ["Sites are numbered by element in the order of the structure's list, and are given only where an element's atoms differ by 0.05 e or more.", "A Bader charge is not an oxidation state: in a salt it's usually smaller, and in an alloy it also counts how the atoms share the space.", "Our own script averages the atoms' charges, and gives any maximum of the density on a bond between two like atoms of a non-metal or metalloid to those atoms.", "Electrons between the atoms, as in an electride, count as an atom's unless the density has a maximum there.", "The values leave out spin–orbit coupling.", "The remaining notes are on the crystal's structure and ground state.", "r²SCAN puts the magnetic metals Cr, Fe and Co too low in energy beside many of their compounds, so one that has been made can seem unstable, most of all where that element is among its competing phases."], "structure": {"cell": {"a": 7.011, "b": 17.761, "c": 7.013}, "sites": [["La", "4c", 0, 0.0781, 0.25], ["La", "4c", 0, 0.4197, 0.25], ["La", "8d", 0.25, 0.25, 0], ["Co", "4c", 0, 0.2497, 0.25], ["Bi", "4c", 0, 0.6071, 0.25], ["Sb", "4c", 0, 0.8914, 0.25]], "relaxed_in": "r²SCAN+rVV10", "starting_structure": "a calculated one from the Alexandria database"}, "values": {"mean_charges_e": {"La": 1.23, "Co": -1.35, "Bi": -1.73, "Sb": -1.82}, "charges_of_unlike_sites_e": {"La1": 1.46, "La2": 1.45, "La3": 0.99}, "mean_basin_volumes_Å3": {"La": 25.5, "Co": 19.6, "Bi": 48.7, "Sb": 48.1}}, "ground_state": {"method": "r²SCAN+rVV10", "program": "our DFT code", "energy_above_hull_meV_per_atom": 33, "magnetic_order": "none"}, "run_times": {"this_property": ["Our DFT code, r²SCAN+rVV10 single point with Bader charges (14 atoms, 200 k-points): 27 s on 16 vCPUs (AMD EPYC)."]}}